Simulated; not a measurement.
{"formula": "SnGe", "space_group": "F-43m", "property": "core-level shift in X-ray photoemission", "of": {"line": "Ge 3d", "reference": "germanium, in space group 227"}, "method": {"name": "r²SCAN without spin–orbit coupling, with a core electron taken out of one atom in a supercell of 32 atoms, and the valence electrons relaxed (ΔSCF). Our own script subtracts the reference crystal's result", "program": "VASP 6.6.1, with our DFT code and pydefect 0.10.1 for a charged supercell's images", "known_error": "In our tests on 43 lines of metals it missed the measured shifts by 0.3 eV on average, and Pd's and Pt's in intermetallics were about 0.6 too high."}, "notes": ["The reference is counted from its valence band's top, so the shift is higher than it would be from its Fermi level, by up to its gap. The reference's hole is corrected for its periodic images, and that is subtracted with it.", "A positive shift is a higher binding energy than the reference's. The initial-state part is from the level's depth in the ground state, and the screening part is positive where the hole is screened less well than in the reference. Satellites, vibrations and surfaces are left out.", "The level's depth is from the crystal's own cell, and the screening part from two runs of the supercell with the same settings, with the hole and without. There the hole's atom is a species of its own, and the others may have softer PAW files.", "The reference was calculated at its measured structure.", "The remaining notes are on the crystal's structure and ground state.", "r²SCAN puts grey tin, the reference for Sn, about 0.1 eV per atom too far below white tin, the metal (against the real difference in Mehl et al., arXiv:2010.07168). So a metal's formation energy can be about 0.1 eV too high for each Sn atom, as our fit to measured intermetallics also finds, with a wide scatter. That changes its energy above the hull only where elemental Sn is a competing phase."], "caution": "Some of these results are doubtful; see the notes after them.", "values": {"binding_energy_from_the_fermi_level_eV": 29.14, "binding_energy_shift_eV": -0.22, "initial_state_part_eV": 0.01, "screening_part_eV": -0.24, "counted_from": "the Fermi level", "reference_counted_from": "the valence band's top"}, "structure": {"cell": {"a": 6.129}, "sites": [["Sn", "4a", 0, 0, 0], ["Ge", "4c", 0.25, 0.25, 0.25]], "relaxed_in": "r²SCAN", "starting_structure": "a calculated one from the Alexandria database"}, "ground_state": {"method": "r²SCAN", "program": "our DFT code", "energy_above_hull_meV_per_atom": 30, "magnetic_order": "none"}, "notes_on_the_results": {"notes": ["The crystal has too few states at the Fermi level to take the hole's electron, so the supercell is left charged, with no correction for that. The energies may be too low by 0.1 to 0.3 eV.", "The remaining notes are on the crystal's structure and ground state.", "Only estimates put some other structures of this formula higher, so one may still be lower. They rest partly on a stored DFT result in our DFT code's r²SCAN+rVV10, shifted by a fit to the scale of our DFT code's r²SCAN, and partly on a structure that a learned potential relaxed, and DFT didn't.", "The ground state's bands, in r²SCAN, touch or overlap only slightly, and that functional can close a real gap."]}, "run_times": {"this_property": ["Our DFT code, r²SCAN DFPT permittivity and Born charges with their ground state (2 atoms, 9×9×9 k-mesh, further k-points of its own for the field's response): 6 s on 4 vCPUs (AMD EPYC).", "pydefect, image-charge correction: 3 s on 4 vCPUs (AMD EPYC).", "Its runs, timed or not, include those on its reference."]}}